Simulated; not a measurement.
{"title": "Diffusion of O through Mo₃Si, as an interstitial", "series": ["Light impurities in Mo₃Si, between the sites", "O in silicides, between the sites"], "method": "Plane-wave PAW DFT in VASP 6.6.1, in a neutral periodic cell of the ideal crystal, of fixed size, with no spin–orbit coupling. The supercells have no spin, though PBEsol tested the guest's main structures for a moment. The learned potentials PET-MAD-S 1.6 and PET-OMAD-S 1.0 proposed structures and shaped the optimiser's steps, and give none of the values. r²SCAN relaxed them with quicker settings: a coarse 2×2×2 k-mesh, a smearing of 0.2 eV, a cutoff of 400 eV, and softer PAW datasets, some with fewer semicore shells. Those also gave the guest's force constants, by central differences with the host held still. Its final energies are single points at 500 eV, with the recommended or harder datasets, on a 4×4×4 mesh in the coarse mesh's density (Harris's energy), extrapolated from a smearing of 0.1 eV to none. For those each structure was given any symmetry that it had within 0.1 Å, and stretched to those datasets' lattice, which was relaxed at 800 eV. r²SCAN+rVV10, PBEsol and RPBE gave single points at those structures on the coarse mesh, stretched to each one's own lattice (for r²SCAN+rVV10 only to first order, by the pressure), and take r²SCAN's correction for the mesh and its force constants. Each relaxed its own gases and elements.", "search": "Between them the potentials found 12 forms and tried 116 paths. r²SCAN's runs on those that could matter numbered 11 for single points, 3 for relaxations and 1 for searches for saddles. Each new saddle that converged was followed down to its ends. Twenty random cases were searched again, harder and from another seed but with the same potentials. They gave no path that was over 0.02 eV (1%) lower. The guest may push out a host atom that stays near, but the crystal has no other defect. In a real film, grain boundaries are often much faster than the lattice.", "definitions": "A migration barrier is the highest saddle of the lowest path found on which the guest can travel without end in those directions, over its lowest form. Directions are on the conventional cell's three axes. The diffusivity is a lone interstitial's, from harmonic transition-state theory for each hop found, summed over the crystal's network of them. It counts only the guest's own vibrations, and leaves out the host's, tunnelling, recrossing, expansion, melting and changes of phase. The theory fails where a barrier is under a few kT, and an error of 0.1 eV is 0.75 decades at 400 °C. The activation energy and D₀ are those of the tangent to ln D against 1/kT. The permeability is the interstitials' steady flux times a film's thickness, with 1 bar of each named gas on one side and no guest on the other. It assumes a dilute solution, surfaces in equilibrium with the gases, and that no compound of the guest forms, so under a reactive gas it's only a coefficient, to be scaled down to the guest's real activity. A relaxation volume is the defect's swelling of the crystal at a fixed shape: the rise in the cell's pressure times its volume, over the bulk modulus for an even scaling of the perfect crystal. A free crystal's can differ much where the crystal is anisotropic or its atoms shift under pressure, and a small one even in sign. The strain energy is roughly what the even swelling would release, and hasn't been taken off.", "known_errors": "The main method was set against measurements of B, C, N or O in compounds: 1 of its activation energies was off by 8% (0.17 eV too high). That had too few cases for a verdict. Any other quantity here is unchecked. In tests, a still finer mesh moved barriers by up to 0.04 eV (3%) in eight cases, harder datasets at 600 eV by up to 0.01 eV (1%) in six, and a self-consistent density by as much in five. The fine mesh's own correction can be 0.2 eV (about 10%), so the path that the coarse one chose may not be quite the lowest. The cell's size wasn't tested. Relaxation volumes come from the coarse mesh, and were up to 12% off for five interstitials, and probably about 20% for copper's vacancy, though one doubtful test gave 50%. A hop that seemed to lie well under the highest had only one single point, which can miss its top.", "host": {"name": "Mo₃Si", "structure": "Cr₃Si type (A15)", "space_group": "Pm-3n (223)", "r²SCAN lattice constants, Å": [4.89, 4.89, 4.89], "r²SCAN bulk modulus, under a uniform stretch with no relaxation, GPa": 265, "supercell": "128 sites, about 14 Å or more from their images", "formation energy, eV per atom": {"r²SCAN": -0.33, "r²SCAN+rVV10": -0.34, "PBEsol": -0.37, "RPBE": -0.31}, "r²SCAN mean Bader charges, e": {"Mo": 0.2, "Si": -0.61}}, "traps": "In r²SCAN, the Mo vacancy binds this guest by 2.12 eV. In r²SCAN, the Si vacancy binds this guest by 2.20 eV. That vacancy isn't a plain one: with the guest a host atom takes another element's site. Such traps lower the effective diffusivity, but not the steady permeation by interstitials.", "values": {"migration barrier in all three dimensions, eV": {"static": {"r²SCAN": 0.87, "r²SCAN+rVV10": 0.87, "PBEsol": 0.78, "RPBE": 0.76}, "with zero-point energies": {"r²SCAN": 0.84, "r²SCAN+rVV10": 0.84, "PBEsol": 0.75, "RPBE": 0.73}}, "agreement": "r²SCAN, r²SCAN+rVV10, PBEsol and RPBE put the lowest static barrier from 0.76 to 0.87 eV, a spread of 13% of r²SCAN's value.", "diffusivity": {"log₁₀ D, with D in m²/s": {"100 °C": {"r²SCAN": -18.1, "r²SCAN+rVV10": -18.2, "PBEsol": -16.9, "RPBE": -16.7}, "400 °C": {"r²SCAN": -13.0, "r²SCAN+rVV10": -13.0, "PBEsol": -12.3, "RPBE": -12.2}, "800 °C": {"r²SCAN": -10.6, "r²SCAN+rVV10": -10.6, "PBEsol": -10.2, "RPBE": -10.1}}, "activation energy at 400 °C, eV": {"r²SCAN": 0.85, "r²SCAN+rVV10": 0.85, "PBEsol": 0.76, "RPBE": 0.75}, "log₁₀ D₀ at 400 °C, with D₀ in m²/s": {"r²SCAN": -6.6, "r²SCAN+rVV10": -6.6, "PBEsol": -6.6, "RPBE": -6.6}}, "log₁₀ of the permeability, in atoms m⁻¹ s⁻¹": {"under O₂": {"100 °C": {"r²SCAN": -2.1, "r²SCAN+rVV10": -1.1, "PBEsol": -0.2, "RPBE": -5.8}, "400 °C": {"r²SCAN": 6.8, "r²SCAN+rVV10": 7.3, "PBEsol": 7.8, "RPBE": 4.7}, "800 °C": {"r²SCAN": 11.0, "r²SCAN+rVV10": 11.3, "PBEsol": 11.6, "RPBE": 9.7}}, "under H₂O and H₂": {"100 °C": {"r²SCAN": -30.4, "r²SCAN+rVV10": -29.4, "PBEsol": -30.6, "RPBE": -32.6}, "400 °C": {"r²SCAN": -7.7, "r²SCAN+rVV10": -7.2, "PBEsol": -7.8, "RPBE": -8.9}, "800 °C": {"r²SCAN": 2.9, "r²SCAN+rVV10": 3.3, "PBEsol": 2.9, "RPBE": 2.2}}}}, "the lowest form, in r²SCAN": {"form": "The guest lies 1.3 Å from the nearest site, which is one of Si.", "guest's nearest atoms' distances, Å": {"Si": [1.67], "Mo": [2.01, 2.02, 2.02]}, "guest's Bader charge, e": -1.47, "guest's Bader volume, Å³": 8.4, "quanta of the guest's vibrations, meV": [57, 74, 89], "relaxation volume, Å³": 10.0, "strain energy of the fixed cell, eV": 0.04, "atoms around the guest (x y z from it, Å)": "Si -1.48 0.77 0.00; Mo 0.03 -2.01 0.00; Mo 1.41 0.62 -1.31; Mo 1.41 0.62 1.31; Mo -1.19 -0.66 2.51; Mo -1.19 -0.66 -2.51; Mo -2.40 -1.91 0.00; Mo 0.08 3.08 0.00; Mo 2.51 -1.88 0.00; Mo -1.16 1.80 -2.46; Mo -1.16 1.80 2.46; Si 1.29 -1.87 2.47; Si 1.29 -1.87 -2.47"}, "the highest saddle for travel in all three dimensions, in r²SCAN": {"on a hop in which": "the guest moves 1.43 Å", "form": "The guest lies 1.58 Å from the nearest site, which is one of Mo.", "guest's nearest atoms' distances, Å": {"Mo": [1.93, 1.96, 1.96, 2.4], "Si": [2.12]}, "guest's Bader charge, e": -1.28, "guest's Bader volume, Å³": 8.2, "quanta of the guest's vibrations across the path, meV": [62, 100], "relaxation volume, Å³": 11.0, "strain energy of the fixed cell, eV": 0.05, "atoms around the guest (x y z from it, Å)": "Mo 0.59 -1.84 0.00; Mo -0.87 1.17 -1.31; Mo -0.87 1.17 1.31; Si 1.88 0.99 0.00; Mo -1.90 -1.46 0.00; Si -0.72 -1.52 2.49; Si -0.72 -1.52 -2.49; Mo 1.74 -0.29 -2.46; Mo 1.74 -0.29 2.46; Mo 2.97 -1.52 0.00; Si -3.20 0.98 0.00; Mo 0.51 3.42 0.00"}, "path": {"about": "These hops can be repeated without end, with any steps between forms that differ by under 0.35 Å, which are taken to have no barrier and aren't listed. Energies here are r²SCAN's with the quicker settings, which can be 0.1 eV or more off, over form A, which is the lowest. A form with no energy wasn't fully relaxed in DFT, and its shape may be a learned potential's.", "forms": {"A": {"energy, eV": 0.0, "form": "The guest lies 1.3 Å from the nearest site, which is one of Si.", "guest's nearest atoms' distances, Å": {"Si": [1.67], "Mo": [2.01, 2.02, 2.02]}}, "B": {"energy, eV": 0.1, "form": "The guest lies 1.25 Å from the nearest site, which is one of Si.", "guest's nearest atoms' distances, Å": {"Si": [1.66], "Mo": [2.07, 2.07, 2.07]}}, "C": {"energy, eV": null, "form": "The guest lies 1.72 Å from the nearest site, which is one of Mo.", "guest's nearest atoms' distances, Å": {"Mo": [1.94, 1.94, 1.94, 1.94]}}}, "hops": [{"from": "A", "to": "B", "top, eV": null, "note": "No saddle was shown to join these forms. The path is a learned potential's or a straight one, which DFT checked only by single points."}, {"from": "B", "to": "A", "top, eV": null, "note": "No saddle was shown to join these forms. The path is a learned potential's or a straight one, which DFT checked only by single points."}, {"from": "A", "to": "C", "in which": "the guest moves 1.43 Å", "top, eV": 0.82}, {"from": "C", "to": "A", "in which": "the guest moves 1.43 Å", "top, eV": 0.82}]}, "run_times": ["a perfect crystal, relaxed in r²SCAN in VASP, 4 runs (1 to 8 atoms): 74 to 553 s each on 32 vCPUs (AMD EPYC, Intel Xeon).", "a perfect crystal, relaxed in PBEsol in VASP, 3 runs (1 to 8 atoms): 35 to 186 s each on 32 vCPUs (AMD EPYC).", "a perfect crystal, relaxed in RPBE in VASP, 3 runs (1 to 8 atoms): 33 to 226 s each on 32 vCPUs (AMD EPYC, Intel Xeon).", "a perfect crystal, relaxed in r²SCAN+rVV10 in VASP, 3 runs (1 to 8 atoms): 50 to 246 s each on 32 vCPUs (AMD EPYC).", "a reference gas, relaxed in r²SCAN in VASP, with its vibrations, 3 runs (2 to 3 atoms): 197 to 478 s each on 16 vCPUs (AMD EPYC).", "a reference gas, relaxed in PBEsol in VASP, with its vibrations, 3 runs (2 to 3 atoms): 195 to 297 s each on 16 vCPUs (AMD EPYC, Intel Xeon).", "a reference gas, relaxed in RPBE in VASP, with its vibrations, 3 runs (2 to 3 atoms): 90 to 297 s each on 16 vCPUs (AMD EPYC, Intel Xeon).", "a reference gas, relaxed in r²SCAN+rVV10 in VASP, with its vibrations, 3 runs (2 to 3 atoms): 550 to 1,077 s each on 16 vCPUs (AMD EPYC).", "single points in r²SCAN and r²SCAN+rVV10 in VASP, with Bader charges by critic2, and r²SCAN's levels on the fine mesh, 4 runs (128 to 129 atoms): 9,096 to 12,040 s each on 32 vCPUs (AMD EPYC).", "a PBEsol single point in VASP, on the coarse mesh, 4 runs (128 to 129 atoms): 1,160 to 1,551 s each on 16 vCPUs (AMD EPYC, Intel Xeon).", "a RPBE single point in VASP, on the coarse mesh, 4 runs (128 to 129 atoms): 1,518 to 3,008 s each on 16 vCPUs (AMD EPYC).", "a search for forms and paths with the learned potential PET-MAD-S 1.6, which only proposes structures (129 atoms): 1,612 s on 8 vCPUs (AMD EPYC).", "a search for forms and paths with the learned potential PET-OMAD-S 1.0, which only proposes structures (129 atoms): 1,227 s on 8 vCPUs (AMD EPYC).", "the choice of the next runs, with any further paths from the learned potential PET-MAD-S 1.6, 4 runs: 2 to 4 s each on 4 vCPUs (AMD EPYC, Intel Xeon).", "a r²SCAN single point in VASP, to screen a proposed structure, 11 runs (129 atoms): 984 to 2,507 s each on 16 vCPUs (AMD EPYC, Intel Xeon).", "a r²SCAN relaxation in VASP, with the guest's force constants, 3 runs (129 atoms): 4,252 to 12,472 s each on 32 vCPUs (AMD EPYC, Intel Xeon).", "a r²SCAN search for a saddle in VASP, with the guest's force constants and a descent to its ends (129 atoms): 9,850 s on 32 vCPUs (AMD EPYC).", "PBEsol single points in VASP, with and without spin, 2 runs (129 atoms): 2,819 to 5,988 s each on 16 vCPUs (Intel Xeon)."]}